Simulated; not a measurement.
{"formula": "BaGd2PdO5", "space_group": "P4/mbm", "property": "infrared spectrum", "method": {"name": "r²SCAN, from the harmonic vibrations at Γ and the Born charges, with those charges from Berry phases, and with the electronic permittivity in HSE06", "program": "dft", "known_error": "In our tests of r²SCAN on 200 measured infrared and Raman lines of 41 crystals, half of the frequencies were within 1.6% and nine in ten within 7%, soft ones worst, but no intensity was compared with a measurement; none of those tests was on a magnet."}, "notes": ["In our tests HSE06's electronic permittivity was 5% below the measured one in MnO, and 7 to 25% below PBEsol+U's in four oxides.", "By symmetry, the optical modes are 3A1g + 2B1g + 3B2g + 4Eg, seen in Raman spectra alone; 5A2u + 10Eu, seen in infrared spectra alone; and 3A1u + 2A2g + 4B1u + B2u, seen in neither.", "Only a few kinds of bond are examined in naming a mode's motion, so it may also stretch others.", "The lines are at their harmonic, transverse frequencies. Stability away from Γ wasn't calculated. Intensities are areas, averaged over directions and for a mole of the formula as it's written. A relative one has the largest as 100, and is null where symmetry forbids the line. Brackets give the direction of the field that is absorbed. Only the main shares of the kinetic energy are given.", "The remaining notes are on the crystal's structure and ground state.", "The gap in r²SCAN is typically 20 to 30% too narrow, by our tests.", "r²SCAN can choose the wrong magnetic order, or give one to a crystal that really has none."], "caution": "Some of these results are doubtful; see the notes after them.", "structure": {"cell": {"a": 6.608, "c": 5.882}, "sites": [["Ba", "2a", 0, 0, 0], ["Gd", "4h", 0.1736, 0.6736, 0.5], ["Pd", "2d", 0, 0.5, 0], ["O", "2b", 0, 0, 0.5], ["O", "8k", 0.3586, 0.8586, 0.2548]], "relaxed_in": "r²SCAN", "starting_structure": "a measured one from the Crystallography Open Database"}, "values": {"infrared_active_lines": 15, "strongest_line_cm-1": 585, "its_intensity_km_per_mol": 1500, "total_intensity_km_per_mol": 7183, "highest_polar_longitudinal_frequency_cm-1": 707, "lines": [{"frequency_cm-1": 71, "symmetry": "B1g", "relative_intensity": null, "raman_active": true, "kinetic_energy": "Gd 100%"}, {"frequency_cm-1": 87, "symmetry": "A1u", "relative_intensity": null, "raman_active": false, "kinetic_energy": "Ba 99%"}, {"frequency_cm-1": 91, "symmetry": "Eu (⊥ c)", "relative_intensity": 2, "raman_active": false, "kinetic_energy": "Ba 81%"}, {"frequency_cm-1": 91, "symmetry": "A2u (∥ c)", "relative_intensity": 15, "raman_active": false, "kinetic_energy": "Ba 73%"}, {"frequency_cm-1": 96, "symmetry": "Eu (⊥ c)", "relative_intensity": 0, "raman_active": false, "kinetic_energy": "Ba 71%, Gd 28%"}, {"frequency_cm-1": 109, "symmetry": "B1u", "relative_intensity": null, "raman_active": false, "kinetic_energy": "Gd 98%"}, {"frequency_cm-1": 111, "symmetry": "Eg", "relative_intensity": null, "raman_active": true, "kinetic_energy": "Gd 84%, O 16%"}, {"frequency_cm-1": 128, "symmetry": "Eu (⊥ c)", "relative_intensity": 58, "raman_active": false, "kinetic_energy": "Pd 49%, Ba 18%, O 17%", "motion": "shifts PdO₄ groups"}, {"frequency_cm-1": 135, "symmetry": "A1u", "relative_intensity": null, "raman_active": false, "kinetic_energy": "O 100%"}, {"frequency_cm-1": 143, "symmetry": "Eu (⊥ c)", "relative_intensity": 4, "raman_active": false, "kinetic_energy": "Gd 63%, Pd 28%"}, {"frequency_cm-1": 149, "symmetry": "A1g", "relative_intensity": null, "raman_active": true, "kinetic_energy": "Gd 100%"}, {"frequency_cm-1": 157, "symmetry": "A2g", "relative_intensity": null, "raman_active": false, "kinetic_energy": "Gd 85%, O 15%"}, {"frequency_cm-1": 160, "symmetry": "Eg", "relative_intensity": null, "raman_active": true, "kinetic_energy": "O 84%, Gd 16%", "motion": "turns PdO₄ groups"}, {"frequency_cm-1": 168, "symmetry": "B1u", "relative_intensity": null, "raman_active": false, "kinetic_energy": "Pd 71%, O 28%", "motion": "shifts PdO₄ groups"}, {"frequency_cm-1": 186, "symmetry": "Eu (⊥ c)", "relative_intensity": 24, "raman_active": false, "kinetic_energy": "Pd 40%, Gd 33%, O 20%", "motion": "shifts PdO₄ groups"}, {"frequency_cm-1": 202, "symmetry": "A2u (∥ c)", "relative_intensity": 12, "raman_active": false, "kinetic_energy": "Pd 35%, Gd 33%, O 29%"}, {"frequency_cm-1": 223, "symmetry": "Eu (⊥ c)", "relative_intensity": 87, "raman_active": false, "kinetic_energy": "O 74%, Pd 23%", "motion": "bends PdO₄ groups"}, {"frequency_cm-1": 223, "symmetry": "B2g", "relative_intensity": null, "raman_active": true, "kinetic_energy": "Gd 98%"}, {"frequency_cm-1": 226, "symmetry": "B1g", "relative_intensity": null, "raman_active": true, "kinetic_energy": "O 100%", "motion": "turns PdO₄ groups"}, {"frequency_cm-1": 239, "symmetry": "B2u", "relative_intensity": null, "raman_active": false, "kinetic_energy": "O 100%", "motion": "bends PdO₄ groups"}, {"frequency_cm-1": 248, "symmetry": "Eg", "relative_intensity": null, "raman_active": true, "kinetic_energy": "O 100%", "motion": "turns PdO₄ groups"}, {"frequency_cm-1": 277, "symmetry": "A2u (∥ c)", "relative_intensity": 35, "raman_active": false, "kinetic_energy": "O 83%"}, {"frequency_cm-1": 295, "symmetry": "A2g", "relative_intensity": null, "raman_active": false, "kinetic_energy": "O 85%, Gd 15%", "motion": "turns PdO₄ groups"}, {"frequency_cm-1": 320, "symmetry": "Eu (⊥ c)", "relative_intensity": 0, "raman_active": false, "kinetic_energy": "O 92%", "motion": "bends PdO₄ groups"}, {"frequency_cm-1": 333, "symmetry": "Eu (⊥ c)", "relative_intensity": 49, "raman_active": false, "kinetic_energy": "O 87%", "motion": "stretches Gd–O"}, {"frequency_cm-1": 353, "symmetry": "B1u", "relative_intensity": null, "raman_active": false, "kinetic_energy": "O 85%", "motion": "bends PdO₄ groups"}, {"frequency_cm-1": 355, "symmetry": "A2u (∥ c)", "relative_intensity": 29, "raman_active": false, "kinetic_energy": "O 77%, Pd 23%", "motion": "bends PdO₄ groups"}, {"frequency_cm-1": 357, "symmetry": "A1u", "relative_intensity": null, "raman_active": false, "kinetic_energy": "O 100%"}, {"frequency_cm-1": 377, "symmetry": "A1g", "relative_intensity": null, "raman_active": true, "kinetic_energy": "O 100%", "motion": "bends PdO₄ groups"}, {"frequency_cm-1": 387, "symmetry": "B2g", "relative_intensity": null, "raman_active": true, "kinetic_energy": "O 99%", "motion": "bends PdO₄ groups"}, {"frequency_cm-1": 426, "symmetry": "Eu (⊥ c)", "relative_intensity": 2, "raman_active": false, "kinetic_energy": "O 97%", "motion": "stretches Gd–O"}, {"frequency_cm-1": 577, "symmetry": "B1u", "relative_intensity": null, "raman_active": false, "kinetic_energy": "O 86%", "motion": "stretches Pd–O antisymmetrically"}, {"frequency_cm-1": 585, "symmetry": "A2u (∥ c)", "relative_intensity": 100, "raman_active": false, "kinetic_energy": "O 89%", "motion": "stretches Pd–O antisymmetrically"}, {"frequency_cm-1": 604, "symmetry": "Eg", "relative_intensity": null, "raman_active": true, "kinetic_energy": "O 100%", "motion": "stretches Pd–O antisymmetrically"}, {"frequency_cm-1": 649, "symmetry": "Eu (⊥ c)", "relative_intensity": 62, "raman_active": false, "kinetic_energy": "O 91%", "motion": "stretches Pd–O antisymmetrically"}, {"frequency_cm-1": 685, "symmetry": "A1g", "relative_intensity": null, "raman_active": true, "kinetic_energy": "O 100%", "motion": "stretches Pd–O symmetrically"}, {"frequency_cm-1": 697, "symmetry": "B2g", "relative_intensity": null, "raman_active": true, "kinetic_energy": "O 99%", "motion": "stretches Pd–O symmetrically"}]}, "ground_state": {"method": "r²SCAN", "program": "dft", "energy_above_hull_meV_per_atom": 0, "magnetic_order": "antiferromagnetic"}, "notes_on_the_results": {"notes": ["The second strongest line, at 223 cm⁻¹, is 87% as strong as the strongest, so a small error could make them change places.", "The Born charges, as means over directions and each element's atoms, are 2.86 for Ba, 4.26 for Gd, 1.14 for Pd and −2.50 for O. A line's dipole needn't follow from the mean Born charges, since their principal values run from −0.64 to 2.66 for Pd and from −3.54 to −1.88 for O."]}, "run_times": {"this_property": ["r²SCAN finite-difference Γ-point phonons with their ground state (18 atoms, 54 k-points, spin-polarised): 4.0 min on 16 vCPUs (AMD EPYC).", "r²SCAN single point with Berry-phase polarisation, 14 runs (18 atoms, 5×5×5 k-mesh, spin-polarised): 14 to 46 s each on 16 vCPUs (AMD EPYC), summing to 6.9 min.", "HSE06 single point (18 atoms, 3×3×3 k-mesh, spin-polarised): 37 s on 16 vCPUs (AMD EPYC).", "HSE06 DFPT permittivity and Born charges with their ground state (18 atoms, 3×3×3 k-mesh, further k-points of its own for the field's response, spin-polarised): 5.0 min on 32 vCPUs (Intel Xeon).", "Together these used 5.8 vCPU-hours."]}}